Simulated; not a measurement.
{"material": "Ag(001) on Ca-ended CaSnO₃(010) (orthorhombic perovskite structure)", "family": "metal films on oxides and halides", "design": {"metal": "Ag(001)", "substrate": "CaSnO3(010):Ca"}, "interface": "Ag(001) on Ca-ended CaSnO₃(010) (orthorhombic perovskite structure)", "metal_structure": "fcc", "model": "A clean film on a clean face, at 0 K. It is strained to a common cell with at least six of its atoms to a layer, and never to a smaller one or a multiple of that, even where the two lattices match, so it usually meets the face at many different sites. The work of adhesion is the work to part them, or twice the metal's surface energy if that is less. The contact angle follows from it by the Young–Dupré equation.", "method": "r²SCAN+rVV10 with PAW at 450 eV, in the DFT code. The learned potential PET-MAD searched for the face's reconstruction and the film's placing, and DFT relaxed the lowest that it found, with the ceramic's lower half held and the film's outer layers rigid. There is no dipole correction. Each material's crystal and surface energy, and an insulator's band edges, were calculated once beforehand, and aren't among this design's timed runs.", "check_against_measurements": {"summary": "The work of adhesion was compared with published wetting, mostly read at second hand (Harding 1970, Ogino 1973, Li 1992, Gladkikh 2015, and others). Nearly all is of liquid drops, whose works were divided by 0.78, the median ratio of the liquids' measured tensions to the calculated surface energies. On 46 pairs, changes were 0.73 J/m² off, against 0.84 for predicting none, but changes of substrate alone were no better than predicting none, and Fe, Co and Ni on silica came out about 1 J/m² too low. So the least change is supported only for a change of metal. A single contact angle, fitted to all pairs, does better, at 0.60. Pairs that reacted in the laboratory were left out, though some are allowed here, such as Ti on MgO. The angle was not scored, and the height and the barrier are unchecked. Three pairs that were found later, on Y₂O₃ and BaTiO₃, were missed by 0.4 to 0.6 J/m², and leave those figures nearly as they are. Only 16 of the listed crystals were compared, so the rest are unchecked, as are films of Sb, Bi and compounds.", "properties": {"work of adhesion": {"bar": "missed, with an error in a change of 0.73 J/m² where at most 0.45 was allowed, and 73% of signs right where 80% were needed", "least_change_taken_as_resolved": "0.8 J/m²"}}, "failed": {"a work of adhesion's change between two substrates": "an error in a change of 0.68 J/m², against a bar of 0.45 and 0.60 for predicting no change"}}, "warnings": ["This face's ending names its highest atoms, or an ionic crystal's highest cation, which needn't make up its whole outer plane.", "A barrier below about 1 eV may be no barrier at all, since r²SCAN's Fermi level stops near its own conduction edge, which lies up to 0.8 eV below HSE06's."], "work_of_adhesion_J_per_m2": 0.75, "work_to_part_J_per_m2": 0.75, "work_to_part_before_sides_relax_J_per_m2": 0.85, "work_to_part_by_PET_MAD_J_per_m2": 0.47, "given_back_as_sides_relax_J_per_m2": {"film": 0.08, "ceramic": 0.03}, "contact_angle_degrees": 115, "metal_surface_energy_J_per_m2": 1.29, "ceramic_surface_energy_mean_of_both_faces_J_per_m2": 1.57, "first_layer_above_highest_ceramic_atom_angstrom": 2.51, "first_layer_to_nearest_ceramic_atom": {"Ag–Ca": {"least_angstrom": 2.95, "mean_angstrom": 3.17, "film_atoms": 15, "film_atoms_near_the_least": 13, "near_means_within_angstrom": 0.35}, "Ag–O": {"least_angstrom": 2.38, "mean_angstrom": 2.98, "film_atoms": 15, "film_atoms_near_the_least": 6, "near_means_within_angstrom": 0.35}, "Ag–Sn": {"least_angstrom": 4.32, "mean_angstrom": 4.78, "film_atoms": 15, "film_atoms_near_the_least": 6, "near_means_within_angstrom": 0.35}}, "in_the_top_angstrom_of_a_cell_of_the_bare_face": "2 O and 2 Ca", "area_angstrom2": 124.7, "film_principal_strains": [0.0515, -0.048], "angle_as_laid_between_film_shortest_in_plane_bond_and_face_shortest_repeat_degrees": 14.5, "k_mesh": [3, 3, 1], "electron_barrier_with_HSE06_edges_eV": 0.98, "ceramic_HSE06_gap_on_its_mesh_eV": 4.28, "barrier_range_over_the_middle_atoms_eV": 0.18, "barrier_definition": "The bulk's HSE06 conduction edge, lined up on the electrostatic potential at the slab's middle atoms, less the slab's r²SCAN+rVV10 Fermi level. The range is the span of those atoms' line-ups. That span is between single sites of a thin, relaxed slab, and isn't the mean's error. In 173 test designs the innermost atoms alone moved the mean by at most about 0.25 eV.", "bulk_HSE06_and_r2SCAN_edges_seconds_on_16_CPUs": 194, "crystals": ["CaSnO₃ is indexed in Pnma, with a = 5.670 Å, b = 7.870 Å, c = 5.498 Å, as DFT relaxed it. It started from the Crystallography Open Database's entry 9015404, which PET-MAD relaxed first."], "structure_relaxed_by_PET_MAD": {"cell_angstrom": [[0.0, 11.341, 0.0], [-10.995, -5.67, 0.0], [0.0, 0.0, 33.967]], "elements": ["Ca", "Ca", "Ca", "Ca", "Ca", "Ca", "Ca", "Ca", "O", "O", "O", "O", "O", "O", "O", "O", "O", "O", "O", "O", "O", "O", "O", "O", "Sn", "Sn", "Sn", "Sn", "Sn", "Sn", "Sn", "Sn", "O", "O", "O", "O", "O", "O", "O", "O", "Ca", "Ca", "Ca", "Ca", "Ca", "Ca", "Ca", "Ca", "O", "O", "O", "O", "O", "O", "O", "O", "O", "O", "O", "O", "O", "O", "O", "O", "Sn", "Sn", "Sn", "Sn", "Sn", "Sn", "Sn", "Sn", "O", "O", "O", "O", "O", "O", "O", "O", "Ca", "Ca", "Ca", "Ca", "Ca", "Ca", "Ca", "Ca", "O", "O", "O", "O", "O", "O", "O", "O", "O", "O", "O", "O", "O", "O", "O", "O", "Sn", "Sn", "Sn", "Sn", "Sn", "Sn", "Sn", "Sn", "O", "O", "O", "O", "O", "O", "O", "O", "Ca", "Ca", "Ca", "Ca", "Ca", "Ca", "Ca", "Ca", "O", "O", "O", "O", "O", "O", "O", "O", "O", "O", "O", "O", "O", "O", "O", "O", "Sn", "Sn", "Sn", "Sn", "Sn", "Sn", "Sn", "Sn", "O", "O", "O", "O", "O", "O", "O", "O", "Ag", "Ag", "Ag", "Ag", "Ag", "Ag", "Ag", "Ag", "Ag", "Ag", "Ag", "Ag", "Ag", "Ag", "Ag", "Ag", "Ag", "Ag", "Ag", "Ag", "Ag", "Ag", "Ag", "Ag", "Ag", "Ag", "Ag", "Ag", "Ag", "Ag", "Ag", "Ag", "Ag", "Ag", "Ag", "Ag", "Ag", "Ag", "Ag", "Ag", "Ag", "Ag", "Ag", "Ag", "Ag", "Ag", "Ag", "Ag", "Ag", "Ag", "Ag", "Ag", "Ag", "Ag", "Ag", "Ag", "Ag", "Ag", "Ag", "Ag"], "positions_angstrom": [[-2.605, -0.262, 19.534], [-2.717, 5.281, 19.535], [-8.146, 5.319, 19.542], [-8.197, -0.347, 19.544], [-5.581, 8.195, 19.52], [-5.468, 2.456, 19.531], [-0.118, 8.137, 19.558], [-0.092, 2.569, 19.505], [-2.287, 8.785, 19.761], [-2.314, 3.022, 19.719], [-7.641, 3.044, 19.753], [-7.808, -2.662, 19.756], [-0.544, 5.865, 19.713], [-0.426, 0.291, 19.77], [-5.998, 0.178, 19.737], [-5.91, 5.903, 19.748], [-3.784, 6.792, 18.148], [-3.821, 1.115, 18.155], [-9.324, 1.139, 18.213], [-9.267, -4.571, 18.131], [-4.441, -1.72, 18.141], [-4.431, 3.953, 18.13], [-9.891, 3.967, 18.259], [-9.917, -1.694, 18.148], [-2.758, 8.517, 17.757], [-2.754, 2.823, 17.719], [-8.237, 2.82, 17.781], [-8.259, -2.849, 17.739], [-5.488, -0.02, 17.737], [-5.47, 5.671, 17.741], [-10.95, 5.665, 17.771], [-10.999, 0.008, 17.746], [-1.687, 10.265, 17.387], [-1.697, 4.563, 17.315], [-7.192, 4.58, 17.367], [-7.211, -1.1, 17.366], [-1.035, 7.446, 17.358], [-1.027, 1.738, 17.352], [-6.537, 1.723, 17.348], [-6.523, 7.422, 17.366], [-2.683, 5.98, 15.728], [-2.675, 0.284, 15.737], [-8.176, 0.298, 15.732], [-8.181, 5.959, 15.741], [-0.058, 8.796, 15.721], [-0.063, 3.144, 15.726], [-5.567, 3.135, 15.74], [-5.55, -2.545, 15.724], [-3.287, 8.305, 15.77], [-3.31, 2.595, 15.758], [-8.79, 2.622, 15.793], [-8.798, -3.056, 15.764], [-4.942, -0.226, 15.762], [-4.94, 5.461, 15.763], [-10.436, 5.432, 15.782], [-10.439, -0.195, 15.772], [-1.091, 7.35, 14.219], [-1.089, 1.676, 14.228], [-6.589, 1.678, 14.227], [-6.588, 7.347, 14.222], [-1.652, 10.184, 14.224], [-1.656, 4.512, 14.223], [-7.151, 4.511, 14.229], [-7.154, -1.158, 14.224], [-5.5, -0.008, 13.772], [-5.501, 5.661, 13.772], [-10.996, -5.679, 13.779], [-11.0, -0.007, 13.774], [-2.743, 8.499, 13.771], [-2.744, 2.823, 13.771], [-8.239, 2.826, 13.781], [-8.24, -2.846, 13.774], [-4.421, -1.717, 13.375], [-4.419, 3.955, 13.376], [-9.918, 3.951, 13.384], [-9.921, -1.718, 13.385], [-3.822, 6.79, 13.38], [-3.824, 1.118, 13.369], [-9.319, 1.119, 13.383], [-9.32, -4.555, 13.379], [-2.827, -0.307, 11.799], [-2.827, 5.364, 11.799], [-8.324, 5.364, 11.799], [-8.324, -0.307, 11.799], [-5.42, 8.199, 11.799], [-5.42, 2.528, 11.799], [-10.917, 2.528, 11.799], [-10.917, -3.142, 11.799], [-2.176, 8.724, 11.799], [-2.176, 3.053, 11.799], [-7.674, 3.053, 11.799], [-7.674, -2.617, 11.799], [-0.573, 5.888, 11.799], [-0.573, 0.218, 11.799], [-6.07, 0.218, 11.799], [-6.07, 5.888, 11.799], [-3.844, 6.813, 10.271], [-3.844, 1.143, 10.271], [-9.342, 1.143, 10.271], [-9.342, -4.527, 10.271], [-4.403, -1.692, 10.271], [-4.403, 3.978, 10.271], [-9.901, 3.978, 10.271], [-9.901, -1.692, 10.271], [-2.749, 8.496, 9.84], [-2.749, 2.826, 9.84], [-8.247, 2.826, 9.84], [-8.247, -2.845, 9.84], [-5.498, -0.009, 9.84], [-5.498, 5.661, 9.84], [-0.001, 11.331, 9.84], [-0.001, 5.661, 9.84], [-1.65, 10.178, 9.361], [-1.65, 4.507, 9.361], [-7.147, 4.507, 9.361], [-7.147, -1.163, 9.361], [-1.101, 7.342, 9.36], [-1.101, 1.672, 9.36], [-6.598, 1.672, 9.36], [-6.598, 7.342, 9.36], [-2.634, 5.959, 7.794], [-2.634, 0.289, 7.794], [-8.132, 0.289, 7.794], [-8.132, 5.959, 7.794], [-0.117, 8.794, 7.794], [-0.117, 3.124, 7.794], [-5.614, 3.124, 7.794], [-5.614, -2.546, 7.794], [-3.335, 8.29, 7.878], [-3.335, 2.62, 7.878], [-8.832, 2.62, 7.878], [-8.832, -3.05, 7.878], [-4.914, -0.215, 7.878], [-4.914, 5.455, 7.878], [-10.412, 5.455, 7.878], [-10.412, -0.215, 7.878], [-1.174, 7.276, 6.255], [-1.174, 1.606, 6.255], [-6.672, 1.606, 6.255], [-6.672, 7.276, 6.255], [-1.578, 10.112, 6.255], [-1.578, 4.441, 6.255], [-7.075, 4.441, 6.255], [-7.075, -1.229, 6.255], [-5.401, 0.029, 5.933], [-5.401, 5.699, 5.933], [-10.898, 5.699, 5.933], [-10.898, 0.029, 5.933], [-2.848, 8.534, 5.933], [-2.848, 2.864, 5.933], [-8.346, 2.864, 5.933], [-8.346, -2.806, 5.933], [-4.482, -1.727, 5.5], [-4.482, 3.944, 5.5], [-9.98, 3.944, 5.5], [-9.98, -1.727, 5.5], [-3.767, 6.779, 5.5], [-3.767, 1.109, 5.5], [-9.265, 1.109, 5.5], [-9.265, -4.562, 5.5], [-5.102, 5.738, 21.991], [-4.014, 3.162, 22.298], [-3.302, 0.507, 22.444], [-2.649, 9.131, 22.112], [-7.878, 5.096, 22.516], [-7.36, 2.423, 22.044], [-6.075, -0.156, 22.06], [-5.491, 8.474, 22.51], [-10.654, 4.21, 22.307], [-10.045, 1.547, 22.41], [-9.3, -1.05, 22.414], [-8.267, -3.546, 21.966], [-1.885, 6.487, 22.344], [-12.156, -1.842, 22.299], [-11.358, -4.514, 22.228], [-3.693, 7.468, 24.329], [-3.062, 4.83, 24.323], [-2.204, 2.196, 24.374], [-1.505, -0.486, 24.333], [-6.652, 6.737, 24.372], [-5.918, 4.075, 24.266], [-5.249, 1.451, 24.288], [-4.422, -1.184, 24.382], [-9.632, 5.975, 24.385], [-8.873, 3.285, 24.396], [-8.008, 0.692, 24.253], [-7.403, -1.955, 24.326], [-11.836, 2.553, 24.357], [-11.11, -0.128, 24.406], [-10.312, -2.776, 24.314], [-4.827, 5.768, 26.429], [-4.094, 3.122, 26.429], [-3.361, 0.476, 26.429], [-2.628, 9.17, 26.429], [-7.759, 5.012, 26.429], [-7.026, 2.366, 26.429], [-6.293, -0.28, 26.429], [-5.56, 8.414, 26.429], [-10.691, 4.256, 26.429], [-9.958, 1.61, 26.429], [-9.225, -1.036, 26.429], [-8.492, -3.682, 26.429], [-1.894, 6.524, 26.429], [-12.157, -1.792, 26.429], [-11.424, -4.438, 26.429], [-3.727, 7.469, 28.467], [-2.994, 4.823, 28.467], [-2.261, 2.177, 28.467], [-1.528, -0.469, 28.467], [-6.659, 6.713, 28.467], [-5.926, 4.067, 28.467], [-5.193, 1.421, 28.467], [-4.46, -1.225, 28.467], [-9.591, 5.957, 28.467], [-8.858, 3.311, 28.467], [-8.125, 0.665, 28.467], [-7.392, -1.981, 28.467], [-11.79, 2.555, 28.467], [-11.057, -0.091, 28.467], [-10.324, -2.737, 28.467]]}, "structure_relaxed_by_DFT": {"cell_angstrom": [[0.0, 11.341, 0.0], [-10.995, -5.67, 0.0], [0.0, 0.0, 33.967]], "elements": ["Ca", "Ca", "Ca", "Ca", "Ca", "Ca", "Ca", "Ca", "O", "O", "O", "O", "O", "O", "O", "O", "O", "O", "O", "O", "O", "O", "O", "O", "Sn", "Sn", "Sn", "Sn", "Sn", "Sn", "Sn", "Sn", "O", "O", "O", "O", "O", "O", "O", "O", "Ca", "Ca", "Ca", "Ca", "Ca", "Ca", "Ca", "Ca", "O", "O", "O", "O", "O", "O", "O", "O", "O", "O", "O", "O", "O", "O", "O", "O", "Sn", "Sn", "Sn", "Sn", "Sn", "Sn", "Sn", "Sn", "O", "O", "O", "O", "O", "O", "O", "O", "Ca", "Ca", "Ca", "Ca", "Ca", "Ca", "Ca", "Ca", "O", "O", "O", "O", "O", "O", "O", "O", "O", "O", "O", "O", "O", "O", "O", "O", "Sn", "Sn", "Sn", "Sn", "Sn", "Sn", "Sn", "Sn", "O", "O", "O", "O", "O", "O", "O", "O", "Ca", "Ca", "Ca", "Ca", "Ca", "Ca", "Ca", "Ca", "O", "O", "O", "O", "O", "O", "O", "O", "O", "O", "O", "O", "O", "O", "O", "O", "Sn", "Sn", "Sn", "Sn", "Sn", "Sn", "Sn", "Sn", "O", "O", "O", "O", "O", "O", "O", "O", "Ag", "Ag", "Ag", "Ag", "Ag", "Ag", "Ag", "Ag", "Ag", "Ag", "Ag", "Ag", "Ag", "Ag", "Ag", "Ag", "Ag", "Ag", "Ag", "Ag", "Ag", "Ag", "Ag", "Ag", "Ag", "Ag", "Ag", "Ag", "Ag", "Ag", "Ag", "Ag", "Ag", "Ag", "Ag", "Ag", "Ag", "Ag", "Ag", "Ag", "Ag", "Ag", "Ag", "Ag", "Ag", "Ag", "Ag", "Ag", "Ag", "Ag", "Ag", "Ag", "Ag", "Ag", "Ag", "Ag", "Ag", "Ag", "Ag", "Ag"], "positions_angstrom": [[-2.601, -0.282, 19.513], [-2.704, 5.283, 19.521], [-8.136, 5.328, 19.5], [-8.211, -0.374, 19.523], [-5.588, 8.168, 19.5], [-5.484, 2.458, 19.517], [-0.094, 8.142, 19.539], [-0.052, 2.534, 19.485], [-2.25, 8.785, 19.706], [-2.252, 3.041, 19.674], [-7.647, 3.061, 19.7], [-7.805, -2.675, 19.7], [-0.535, 5.884, 19.668], [-0.433, 0.271, 19.709], [-6.036, 0.199, 19.688], [-5.922, 5.894, 19.699], [-3.773, 6.778, 18.114], [-3.817, 1.112, 18.143], [-9.302, 1.116, 18.155], [-9.269, -4.583, 18.084], [-4.446, -1.734, 18.117], [-4.424, 3.938, 18.109], [-9.903, 3.945, 18.184], [-9.923, -1.71, 18.102], [-2.751, 8.51, 17.738], [-2.74, 2.818, 17.709], [-8.23, 2.813, 17.752], [-8.253, -2.856, 17.712], [-5.488, -0.023, 17.727], [-5.462, 5.658, 17.723], [-10.956, 5.654, 17.736], [-10.996, 0.003, 17.723], [-1.68, 10.244, 17.321], [-1.681, 4.548, 17.263], [-7.174, 4.557, 17.309], [-7.19, -1.124, 17.309], [-1.046, 7.422, 17.298], [-1.039, 1.714, 17.29], [-6.541, 1.708, 17.291], [-6.535, 7.392, 17.307], [-2.67, 5.992, 15.73], [-2.667, 0.297, 15.728], [-8.167, 0.308, 15.737], [-8.168, 5.969, 15.738], [-0.058, 8.806, 15.722], [-0.069, 3.154, 15.726], [-5.567, 3.141, 15.734], [-5.558, -2.532, 15.728], [-3.3, 8.302, 15.747], [-3.312, 2.595, 15.74], [-8.794, 2.618, 15.761], [-8.807, -3.06, 15.737], [-4.929, -0.226, 15.745], [-4.924, 5.451, 15.741], [-10.422, 5.43, 15.748], [-10.427, -0.2, 15.745], [-1.082, 7.366, 14.195], [-1.078, 1.694, 14.199], [-6.577, 1.694, 14.199], [-6.578, 7.363, 14.2], [-1.659, 10.2, 14.197], [-1.663, 4.53, 14.197], [-7.157, 4.528, 14.202], [-7.159, -1.142, 14.202], [-5.496, -0.002, 13.772], [-5.495, 5.667, 13.77], [-10.99, -5.672, 13.773], [-10.994, -0.0, 13.77], [-2.745, 8.506, 13.771], [-2.745, 2.831, 13.771], [-8.241, 2.833, 13.777], [-8.242, -2.838, 13.77], [-4.415, -1.703, 13.349], [-4.414, 3.966, 13.35], [-9.911, 3.964, 13.353], [-9.913, -1.703, 13.353], [-3.827, 6.804, 13.353], [-3.827, 1.13, 13.347], [-9.324, 1.134, 13.352], [-9.324, -4.54, 13.348], [-2.827, -0.307, 11.799], [-2.827, 5.364, 11.799], [-8.324, 5.364, 11.799], [-8.324, -0.307, 11.799], [-5.42, 8.199, 11.799], [-5.42, 2.528, 11.799], [-10.917, 2.528, 11.799], [-10.917, -3.142, 11.799], [-2.176, 8.724, 11.799], [-2.176, 3.053, 11.799], [-7.674, 3.053, 11.799], [-7.674, -2.617, 11.799], [-0.573, 5.888, 11.799], [-0.573, 0.218, 11.799], [-6.07, 0.218, 11.799], [-6.07, 5.888, 11.799], [-3.844, 6.813, 10.271], [-3.844, 1.143, 10.271], [-9.342, 1.143, 10.271], [-9.342, -4.527, 10.271], [-4.403, -1.692, 10.271], [-4.403, 3.978, 10.271], [-9.901, 3.978, 10.271], [-9.901, -1.692, 10.271], [-2.749, 8.496, 9.84], [-2.749, 2.826, 9.84], [-8.247, 2.826, 9.84], [-8.247, -2.845, 9.84], [-5.498, -0.009, 9.84], [-5.498, 5.661, 9.84], [-0.001, 11.331, 9.84], [-0.001, 5.661, 9.84], [-1.65, 10.178, 9.361], [-1.65, 4.507, 9.361], [-7.147, 4.507, 9.361], [-7.147, -1.163, 9.361], [-1.101, 7.342, 9.36], [-1.101, 1.672, 9.36], [-6.598, 1.672, 9.36], [-6.598, 7.342, 9.36], [-2.634, 5.959, 7.794], [-2.634, 0.289, 7.794], [-8.132, 0.289, 7.794], [-8.132, 5.959, 7.794], [-0.117, 8.794, 7.794], [-0.117, 3.124, 7.794], [-5.614, 3.124, 7.794], [-5.614, -2.546, 7.794], [-3.335, 8.29, 7.878], [-3.335, 2.62, 7.878], [-8.832, 2.62, 7.878], [-8.832, -3.05, 7.878], [-4.914, -0.215, 7.878], [-4.914, 5.455, 7.878], [-10.412, 5.455, 7.878], [-10.412, -0.215, 7.878], [-1.174, 7.276, 6.255], [-1.174, 1.606, 6.255], [-6.672, 1.606, 6.255], [-6.672, 7.276, 6.255], [-1.578, 10.112, 6.255], [-1.578, 4.441, 6.255], [-7.075, 4.441, 6.255], [-7.075, -1.229, 6.255], [-5.401, 0.029, 5.933], [-5.401, 5.699, 5.933], [-10.898, 5.699, 5.933], [-10.898, 0.029, 5.933], [-2.848, 8.534, 5.933], [-2.848, 2.864, 5.933], [-8.346, 2.864, 5.933], [-8.346, -2.806, 5.933], [-4.482, -1.727, 5.5], [-4.482, 3.944, 5.5], [-9.98, 3.944, 5.5], [-9.98, -1.727, 5.5], [-3.767, 6.779, 5.5], [-3.767, 1.109, 5.5], [-9.265, 1.109, 5.5], [-9.265, -4.562, 5.5], [-4.98, 5.773, 22.019], [-4.052, 3.153, 22.262], [-3.344, 0.5, 22.378], [-2.685, 9.128, 22.079], [-7.826, 5.075, 22.43], [-7.374, 2.393, 22.013], [-6.127, -0.173, 22.037], [-5.544, 8.475, 22.435], [-10.652, 4.216, 22.273], [-10.056, 1.554, 22.346], [-9.307, -1.041, 22.348], [-8.384, -3.589, 22.006], [-1.914, 6.493, 22.278], [-12.168, -1.835, 22.22], [-11.407, -4.513, 22.194], [-3.728, 7.463, 24.244], [-3.054, 4.832, 24.231], [-2.226, 2.189, 24.286], [-1.534, -0.49, 24.244], [-6.67, 6.737, 24.289], [-5.936, 4.068, 24.204], [-5.274, 1.45, 24.21], [-4.448, -1.193, 24.292], [-9.622, 5.98, 24.275], [-8.878, 3.295, 24.31], [-8.049, 0.681, 24.187], [-7.418, -1.952, 24.252], [-11.855, 2.554, 24.256], [-11.125, -0.123, 24.317], [-10.342, -2.771, 24.216], [-4.843, 5.771, 26.296], [-4.11, 3.125, 26.296], [-3.377, 0.479, 26.296], [-2.644, 9.174, 26.296], [-7.775, 5.015, 26.296], [-7.042, 2.369, 26.296], [-6.309, -0.277, 26.296], [-5.576, 8.418, 26.296], [-10.707, 4.259, 26.296], [-9.974, 1.613, 26.296], [-9.241, -1.033, 26.296], [-8.508, -3.679, 26.296], [-1.911, 6.527, 26.296], [-12.173, -1.789, 26.296], [-11.44, -4.435, 26.296], [-3.743, 7.472, 28.334], [-3.01, 4.826, 28.334], [-2.277, 2.18, 28.334], [-1.544, -0.466, 28.334], [-6.675, 6.716, 28.334], [-5.942, 4.07, 28.334], [-5.209, 1.424, 28.334], [-4.476, -1.222, 28.334], [-9.607, 5.96, 28.334], [-8.874, 3.314, 28.334], [-8.141, 0.668, 28.334], [-7.408, -1.978, 28.334], [-11.806, 2.558, 28.334], [-11.073, -0.088, 28.334], [-10.34, -2.734, 28.334]]}, "run_times": ["search of a film's placings with PET-MAD (220 atoms): 145 s on 16 vCPUs (AMD EPYC).", "r²SCAN+rVV10 relaxation of a slab (220 atoms): 900 s on 60 vCPUs (Intel Xeon).", "r²SCAN+rVV10 relaxation of a slab, 4 runs (60 to 160 atoms): 104 to 643 s each on 16 vCPUs (AMD EPYC, Intel Xeon).", "r²SCAN+rVV10 levels of a slab (220 atoms): 335 s on 60 vCPUs (AMD EPYC)."]}